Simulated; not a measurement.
{"formula": "Na6WP4", "space_group": "P6_3mc", "property": "large polarons", "method": {"name": "r²SCAN, by Fröhlich's model and Feynman's solution of it, from the band masses, the Born charges and the vibrations at Γ", "program": "dft", "known_error": "In our tests on six simple semiconductors and halides, the electrons' coupling lay within 20% of the value that follows from measurements in five (listed by Devreese, arXiv:cond-mat/0004497) and was half of it in CuCl (whose measured phonon we took from memory), and holes, edges of d or f bands and compounds of Pb, Bi or Po weren't tested."}, "notes": ["Spin–orbit coupling is left out. Where an edge is made of the levels of W, other than s levels, it can change that carrier's mass severalfold, and the other values change with the mass.", "Masses are in electron masses, at the polar phonons' energy from each band edge, and α is the Fröhlich coupling. The model leaves out short-range forces, which can trap a carrier whatever its α.", "Here k is in the reciprocal vectors of the cell that is given.", "The remaining notes are on the crystal's structure and ground state.", "The gap in r²SCAN is typically 20 to 30% too narrow, by our tests."], "structure": {"cell": {"a": 9.117, "c": 7.142}, "sites": [["Na", "6c", 0.1477, 0.8523, 0], ["Na", "6c", 0.4676, 0.5324, 0.3228], ["W", "2b", "1/3", "2/3", 0.7107], ["P", "2b", "1/3", "2/3", 0.0329], ["P", "6c", 0.1946, 0.8054, 0.6083]], "relaxed_in": "r²SCAN", "starting_structure": "a calculated one from the Materials Project"}, "values": {"electron_frohlich_coupling": null, "electron_polaron_binding_meV": null, "electron_polaron_mass_m_e": null, "hole_frohlich_coupling": null, "hole_polaron_binding_meV": null, "hole_polaron_mass_m_e": null, "mean_longitudinal_polar_phonon_meV": 32}, "ground_state": {"method": "r²SCAN", "program": "dft", "energy_above_hull_meV_per_atom": 0, "magnetic_order": "none"}, "notes_on_the_results": {"notes": ["ε∞ is 5.68 and ε₀ is 9.50, and 1/ε∞ − 1/ε₀, as a mean over directions, is 0.0707. The longitudinal polar modes that screen most lie between 19 and 52 meV.", "Electrons, at L: the conductivity mass is 0.92, and α uses ⟨√m⟩² = 2.2, over 2 bands. Summed over the polar modes, α is 2.23, and with a mean phonon of 32 meV the length √(ħ/2mω) is 7.3 Å. The polaron is bound by 72.8 meV, and its mass is 1.4. The bands' mixing, which is left out, would make the polaron heavier. By direction and band, the masses run from about 0.84 to 32 or more, so one mass stands for them only roughly. None of these numbers for the electrons counts as a value, since in some directions their band turns back short of the energy at which its mass is fitted, which can make the conductivity mass several times too light, and since in r²SCAN another valley at a point near k = (0.33, 0.33, 0.48), or a flat stretch of the band, lies within 0.05 eV of their edge, and the model leaves that out.", "Holes, at a point near k = (0.5, 0, 0.33): the conductivity mass is 1.7, and α uses ⟨√m⟩² = 1.7. Summed over the polar modes, α is 1.97, and with a mean phonon of 32 meV the length √(ħ/2mω) is 8.3 Å. The polaron is bound by 64.2 meV, and its mass is 2.5. None of these numbers for the holes counts as a value, since in r²SCAN another valley at Γ, or a flat stretch of the band, lies within 0.05 eV of their edge, and the model leaves that out."]}, "run_times": {"this_property": ["r²SCAN DFPT Γ-point phonons, permittivity and Born charges with their ground state (22 atoms, 36 k-points, further k-points of its own for the field's response): 2.1 min on 16 vCPUs (Intel Xeon).", "r²SCAN single point with band energies, 2 runs (22 atoms, 36 k-points): 21 s (bands at 105 k-points) and 25 s (bands at 49 k-points) on 16 vCPUs.", "r²SCAN single point with band energies, 5 runs (22 atoms, 36 k-points): from 25 s (bands at 1 k-point) to 33 s (bands at 6 k-points) on 4 vCPUs (Intel Xeon), summing to 2.4 min.", "Together these used 56 vCPU-minutes."]}}